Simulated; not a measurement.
{"formula": "Mg6NiPt5", "space_group": "Cmmm", "property": "plasma frequency and Fermi velocity", "method": {"name": "r²SCAN", "program": "The DFT code and BoltzTraP2 26.3.1", "known_error": "In our tests on 28 metals, its plasma frequencies missed the measured ones by 13% in the median and were mostly too high, most of all in the magnets Fe and FeSn, at 1.7 and 2.6 times the measured."}, "notes": ["BoltzTraP2 interpolated the bands from 1326 irreducible k-points. The sums over the Fermi surface are at 300 K, without spin–orbit coupling. The plasma frequency is Drude's, unscreened. All electrons are taken to have one mean free path λ, which isn't calculated. Correlations that make electrons heavier are left out."], "structure": {"cell": {"a": 4.192, "b": 12.586, "c": 6.912}, "sites": [["Mg", "4k", 0, 0, 0.2485], ["Mg", "8n", 0, 0.334, 0.2473], ["Ni", "2b", 0.5, 0, 0], ["Pt", "2c", 0.5, 0, 0.5], ["Pt", "4i", 0, 0.1629, 0], ["Pt", "4j", 0, 0.1673, 0.5]], "relaxed_in": "r²SCAN", "starting_structure": "a calculated one from the Alexandria database"}, "values": {"plasma_frequency_eV": 6.57, "rms_fermi_velocity_1e5_m_per_s": 10.9, "resistivity_times_mean_free_path_1e-16_ohm_m2": 12.7, "lowest_plasma_frequency_eV": 6.02, "highest_plasma_frequency_eV": 7.39, "resistivity_times_mean_free_path_along_best_axis_1e-16_ohm_m2": 9.8, "resistivity_times_mean_free_path_along_worst_axis_1e-16_ohm_m2": 15.0}, "ground_state": {"method": "r²SCAN", "program": "dft", "energy_above_hull_meV_per_atom": 18, "magnetic_order": "none"}, "notes_on_the_results": {"notes": ["The plasma frequency is 7.39 eV along c, 6.20 along b and 6.02 along a, with a root mean square of 6.57. On their own k-mesh, these sums have 0.21 states per eV and atom at the Fermi level.", "The resistivity times λ is 9.80 × 10⁻¹⁶ Ω m² along c, 14.7 along b and 15.0 along a, with a harmonic mean of 12.7."]}, "run_times": {"this_property": ["r²SCAN single point with band energies, 8 runs (12 atoms, 240 k-points): from 10 s (bands at 83 k-points) to 22 s (bands at 320 k-points) on 16 vCPUs (AMD EPYC), summing to 2.4 min.", "BoltzTraP2, band interpolation and Boltzmann transport, 4 runs (12 atoms, 7 bands): from 10 s (192 irreducible k-points) to 20 s (1,326 irreducible k-points) on 4 vCPUs (AMD EPYC), summing to 52 s.", "Together these used 42 vCPU-minutes."]}}